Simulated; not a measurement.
{"formula": "Ca2Pd2Ag3", "space_group": "C2/m", "property": "relaxed structure and formation energy", "method": {"name": "r²SCAN", "program": "dft", "known_error": "On alloys and other crystals with few anions or none in our tests, it missed measured formation enthalpies by 0.05 eV per atom and volumes by 1.5% on average. Its competing phases and elements may have used any of our builds. Put on one zero, their energies agreed within 0.13 meV per atom in nine of ten, but about one magnetic run in fifty ended in another state."}, "notes": ["A learned potential took the relaxation's first steps, and DFT finished it. No distortion of lower symmetry was looked for, except any that an order of spins or orbitals brings, so the crystal may be unstable against one.", "The hull is built from a list of measured and predicted phases of these elements, in the same method. Most of those were relaxed by a learned potential and then loosely by DFT, which in a few left the potential's cell as it was.", "In our tests the cohesive energies of 22 transition metals missed by 0.4 eV per atom on average, and a compound carries its elements' errors in proportion.", "The states at the Fermi level are averaged over about 0.1 eV.", "A label such as Ag1 counts that element's sites, in the structure's order.", "The formation energy is relative to fcc Ca, fcc Pd (ferromagnetic in r²SCAN, unlike the real metal; the moments lower that metal by about 10 meV per Pd atom) and fcc Ag.", "Our list of phases has no other structure of this formula, so none was compared."], "structure": {"cell": {"a": 9.929, "b": 4.139, "c": 7.113, "beta": 97.05}, "sites": [["Ca", "4i", 0.3776, 0, 0.6659], ["Pd", "4i", 0.0897, 0, 0.6538], ["Ag", "2a", 0, 0, 0], ["Ag", "4i", 0.3108, 0, 0.1088]], "relaxed_in": "r²SCAN", "before_relaxation": {"source": "a calculated one from the Alexandria database", "space_group": "C2/m", "cell": {"a": 10.051, "b": 4.138, "c": 7.212, "beta": 96.32}, "sites": [["Ca", "4i", 0.3777, 0, 0.667], ["Pd", "4i", 0.0898, 0, 0.6506], ["Ag", "2a", 0, 0, 0], ["Ag", "4i", 0.3107, 0, 0.111]]}}, "values": {"formation_energy_eV_per_atom": -0.403, "energy_above_hull_meV_per_atom": 43, "cohesive_energy_eV_per_atom": 3.4, "band_gap_eV": 0.0, "states_at_fermi_level_per_eV_per_atom": 0.32, "unenhanced_sommerfeld_coefficient_mJ_per_K2_per_mol_of_atoms": 0.75, "density_g_per_cm3": 7.06, "volume_Å3_per_atom": 20.72, "magnetic_order": "none", "dimensions_of_bonding": 3, "is_polar": false, "nearest_neighbours_Å": {"Pd–Pd": 2.65, "Pd–Ag": 2.72, "Ag–Ag": 2.77, "Ca–Pd": 2.85}, "neighbours": {"Ca": "5 Pd (1 at 2.85, 2 at 2.96 and 2 at 3.12 Å) and 6 Ag (2 at 3.27, 2 at 3.30 and 2 at 3.33 Å)", "Pd": "1 Pd at 2.65 Å, 3 Ag (1 at 2.72 and 2 at 2.78 Å) and 5 Ca (1 at 2.85, 2 at 2.96 and 2 at 3.12 Å)", "Ag1": "2 Pd at 2.72 Å, 6 Ag (4 at 2.96 and 2 at 3.09 Å) and 4 Ca at 3.27 Å [cuboctahedron]", "Ag2": "5 Ag (2 at 2.77, 2 at 2.96 and 1 at 3.09 Å), 2 Pd at 2.78 Å and 4 Ca (2 at 3.30 and 2 at 3.33 Å)"}, "shortest_distances_of_other_pairs_Å": {"Ca–Ca": 3.59}, "lowest_mixture_of_other_formulas": [{"formula": "Ca2Pd3Ag", "space_group": "R-3m", "share_of_atoms": 0.571, "formation_energy_eV_per_atom": -0.617, "structure_is_by_analogy": true}, {"formula": "Ca2Ag7", "space_group": "Cmcm", "share_of_atoms": 0.429, "formation_energy_eV_per_atom": -0.218, "structure_is_from": "the Materials Project"}], "energy_above_that_mixture_meV_per_atom": 43}, "notes_on_the_results": {"notes": ["No lower state came from starting with parallel spins."]}, "run_times": {"relaxation_and_ground_state": ["The learned potential PET-MAD, first guess at the structure, which DFT may not use (7 atoms): 17 s on 4 vCPUs (AMD EPYC).", "r²SCAN single point, 5 runs (7 atoms): from 12 s (225 k-points, light settings) to 31 s (588 k-points) on 4 vCPUs (AMD EPYC), summing to 92 s.", "r²SCAN relaxation, 2 runs (7 atoms, 5 steps): 13 s (288 k-points) and 19 s (588 k-points) on 16 vCPUs (AMD EPYC).", "r²SCAN single point with band energies (7 atoms, 320 k-points, bands at 451 k-points): 12 s on 16 vCPUs (AMD EPYC).", "Together these used 19 vCPU-minutes."]}}